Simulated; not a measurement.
{"formula": "Ag3CdCl6", "space_group": "P2_1/c", "property": "magnetic ground state among collinear orders", "method": {"name": "r²SCAN", "program": "dft", "known_error": "On oxides and halides that come out as metals without a U in our tests, it told rightly whether a magnet has a net moment or is an antiferromagnet in 25 of 44, and gave moments to 32 of 38 that have no magnetic order. Its competing phases and elements may have used any of our builds. Put on one zero, their energies agreed within 0.13 meV per atom in nine of ten, but about one magnetic run in fifty ended in another state."}, "notes": ["The moments are spins alone, and a site's is that within a sphere whose radius is about 0.4 of its atom's shortest bond.", "A label such as Ag1 counts that element's sites, in the structure's order.", "Without a U, r²SCAN can turn an insulating oxide or halide with moments into a metal.", "r²SCAN can give a metal moments that are too large, or that the real one lacks, and can choose the wrong order."], "caution": "Some of these results are doubtful; see the notes after them.", "structure": {"cell": {"a": 6.412, "b": 6.844, "c": 12.344, "beta": 121.66}, "sites": [["Ag", "2a", 0, 0, 0], ["Ag", "4e", 0.23, 0.1082, 0.706], ["Cd", "2d", 0.5, 0, 0.5], ["Cl", "4e", 0.1069, 0.0747, 0.2712], ["Cl", "4e", 0.2454, 0.6836, 0.0757], ["Cl", "4e", 0.4146, 0.1818, 0.0937]], "relaxed_in": "r²SCAN", "starting_structure": "a calculated one from the Alexandria database"}, "values": {"magnetic_order": "ferromagnetic", "kind_of_order_is_decided_in_this_method": false, "net_moment_μB_per_formula_unit": 0.88, "magnetisation_T": 0.045, "site_moments_μB": {"Ag1": 0.15, "Ag2": 0.13, "Cl1": 0.07, "Cl2": 0.07, "Cl3": 0.08}, "spin_polarisation_at_fermi_level_percent": -41, "list_of_orders": [{"order": "parallel spins", "energy_meV_per_magnetic_atom": 0}, {"order": "no moments", "energy_meV_per_magnetic_atom": 3.0}]}, "ground_state": {"method": "r²SCAN", "program": "dft", "energy_above_hull_meV_per_atom": 39}, "notes_on_the_results": {"notes": ["By their coarse meshes of k-points, the list's energies can be several meV off.", "The polarisation is averaged over about 0.1 eV, and is negative since it favours the minority spin.", "The magnetic order is undecided, since the lowest states are too close to rank with confidence. One of them has no moments, and the values are for another. The pairs that Cl bridges at over 140° are Ag–Cl–Ag at 5.00 Å (147°).", "No state is clearly lower than this one, of those found from nine collinear starts. The list's distances and energies, per Ag, are from rougher runs with fewer k-points, on the structure relaxed from parallel spins. With the two compared states relaxed and with the full k-points, the best other state lies 0.1 meV per Ag higher. One rougher run, whose opposed spins are slight within the atomic spheres, ended 0.2 meV per Ag above parallel spins, and isn't counted among the other states.", "It isn't a half-metal: the majority spin has a gap of 2.40 eV, but the Fermi level lies 0.06 eV below it."]}}